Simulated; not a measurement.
{"formula": "Cs2RbAl3F12", "space_group": "R-3m", "property": "band gap", "method": {"name": "HSE06, without phonons or spin–orbit coupling, but for the values that name the coupling", "program": "dft"}, "notes": ["HSE06's band edges were sought on its k-mesh, at points where the ground state's bands lie at or near their edges, and where its own levels pointed to a narrower gap. So a place that symmetry doesn't fix is usually taken from those bands, and is only rough.", "Coordinates of k are in the reciprocal axes of the conventional cell."], "values": {"band_gap_eV": 9.29, "gap_type": "indirect", "valence_top_at": "near k = (0.11, 0.11, 1.5)", "conduction_bottom_at": "Γ", "least_direct_gap_eV": 9.34, "least_direct_gap_at": "Γ", "band_gap_with_spin_orbit_eV": 9.29}, "structure": {"cell": {"a": 7.08, "c": 19.036}, "sites": [["Cs", "6c", 0, 0, 0.3829], ["Rb", "3a", 0, 0, 0], ["Al", "9d", 0.5, 0, 0.5], ["F", "18h", 0.1243, 0.8757, 0.1559], ["F", "18h", 0.1463, 0.8537, 0.7424]], "relaxed_in": "r²SCAN", "starting_structure": "a calculated one from the Alexandria database"}, "ground_state": {"method": "r²SCAN", "program": "dft", "energy_above_hull_meV_per_atom": 0, "band_gap_eV": 8.0, "magnetic_order": "none"}, "notes_on_the_results": {"notes": ["Spin–orbit coupling doesn't change the gap in r²SCAN on this structure, and so is taken not to change HSE06's."], "on_the_method": {"known_error": "In our tests on 19 halides to which it gave over 6 eV, HSE06 was 2 eV narrower than the measured gap on average."}}, "run_times": {"this_property": ["HSE06 single point with band energies (18 atoms, 25 k-points, bands at 4 k-points): 10 s on 16 vCPUs (AMD EPYC).", "r²SCAN+SOC single point with band energies (18 atoms, 50 k-points, with a search for the band edges over many further k-points): 7 s on 16 vCPUs (AMD EPYC).", "Together these used 4.5 vCPU-minutes.", "Of these, the runs added for a study of the band edges with spin–orbit coupling (methods run: r²SCAN+SOC) used 1.9 vCPU-minutes.", "A calculation may also rest on runs that weren't added for it."]}}